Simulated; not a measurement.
{"material": "amorphous SiO₂/largely crystalline HfO₂ with an oxide layer of Pa", "family": "dipole layers between amorphous silica and largely crystalline hafnia", "design": {"dopant": "Pa", "codopant": null, "share": 50}, "added_cations_1e14_per_cm2": {"Pa": 7.26}, "method": "Learned potentials made this structure. NEP89 quenched the two films, and PET-MAD relaxed them, and then, with every mass set to 25 u, melted the middle of the stack at 5000 K, held it at 3200 K for 4.5 ps, cooled it to 1400 K in 9 ps and then to 100 K, and relaxed it. r²SCAN at 500 eV (PAW, Γ point, dipole correction) then relaxed it for up to 12 steps, towards 0.12 eV/Å. Atoms tagged 0 stayed where the potentials put them, and those tagged 2 moved as one body. The undoped stacks' and crystalline oxides' values were calculated beforehand in the DFT code, with the same PAW files. A threshold shift is the vacuum step of a blank, which is the same stack with a layer of HfO₂, less this stack's.", "check_against_measurements": "This method missed its check: for six elements, differences between mean shifts were 0.32 V off, where 0.25 was allowed and predicting no change gives 0.44. That supports a large change's direction, and not its size. The other quantities are unchecked. No measured shift was compared for Pa.", "limits": "There is no silicon channel, gate metal or fixed charge, and the layer was put at the interface by hand. The potentials have no explicit long-range electrostatics. PET-MAD's energies favour large dipoles more than r²SCAN's do, so it probably exaggerates differences between layers. The slab's free faces can set its gap. The melt's height is fixed by an assumed volume for each oxide, which the added thickness mostly repeats.", "note": "This is one small glass. Its step scatters from glass to glass by 0.6 to 1.2 V, depending on the layer, so only the mean of many is a prediction. A state's shares are as the DFT code divides it among the atoms, and another division would give other shares.", "zero_of_the_shifts": "The blank only adds HfO₂ to HfO₂, which should shift nothing, yet its vacuum step lies 0.26 ± 0.05 V from that of the stack with no layer, for an unknown cause. So the zero of these shifts is unsure by about that much, and those from the blank were mostly more negative than the measured ones.", "threshold_shift_of_all_cells_V": {"mean": -0.263, "standard_error": 0.056, "cells": 127, "mean_from_the_stack_with_no_layer": 0.001}, "r2SCAN": {"vacuum_step_hafnia_less_silica_eV": -0.796, "slab_gap_eV": 3.055, "highest_filled_state_shares": {"O": 0.9, "Si": 0.01, "Hf": 0.01, "Pa": 0.08}, "lowest_empty_state_shares": {"O": 0.11, "Si": 0.0, "Hf": 0.01, "Pa": 0.88}, "threshold_shift_V": -0.864, "largest_force_left_eV_per_angstrom": 0.457, "dopants": {"Pa": {"effective_coordination_number": 5.5, "oxygen_bond_angstrom": 2.19, "share_of_its_oxygens_on_Si": 0.31, "share_of_its_oxygens_on_Hf": 0.53}}, "Si_O_Si_bridges": 41, "oxygens_on_one_Si": 13, "O_O_bonds": 0}, "structure_from_the_learned_potentials": {"cell_angstrom": [10.5, 10.5, 30.0], "elements": "O O O O O O Si O O O O Si O Si O O O O O O Si Si O O O Si O O Si Si O O Si O O O Si Si O O O Si O Si O Si O O O O O Si Si Si O O Si Si O Si O Si O Si O O O Si O O O Si O Hf Hf O O Hf O Hf Hf O O Hf O O Hf O O O O O Hf Hf Hf O O O O O O Hf O Hf O O O Hf O Hf O Hf Hf Hf O O Hf O O O O O O Hf O O O O O O O O Hf O O O Hf Hf O O Hf Hf O O Pa O O O O Pa O Pa Pa O O O O O O O Pa O O O Pa O Pa Pa O O O O", "tags": "0111001010010010101010111001010000101100101101000110011100100100110111011222112211222222211111112221222212221112211111212111122211211221212221111111111111111111111111111111", "positions_angstrom": [[5.513, 0.102, 5.652], [9.438, 0.641, 9.812], [8.193, 4.312, 11.291], [6.191, 7.414, 10.583], [1.048, 9.253, 6.415], [4.401, 6.578, 8.54], [4.338, 3.367, 9.702], [0.268, 1.223, 5.611], [7.52, 10.156, 19.118], [9.171, 1.807, 7.597], [7.974, 6.078, 5.482], [3.541, 2.356, 17.141], [6.774, 4.021, 6.461], [9.333, 6.546, 8.224], [2.56, 3.2, 14.212], [2.059, 8.61, 8.729], [0.474, 1.541, 12.879], [5.366, 3.629, 8.542], [9.363, 6.369, 9.831], [2.837, 3.448, 9.102], [5.033, 7.765, 9.516], [8.251, 4.642, 6.261], [7.501, 7.59, 18.843], [8.156, 6.831, 12.116], [2.526, 3.628, 17.023], [6.03, 10.327, 8.666], [4.247, 4.987, 6.498], [6.572, 0.399, 10.043], [10.263, 1.562, 8.749], [2.275, 8.626, 10.381], [8.074, 7.434, 7.67], [4.642, 2.486, 6.243], [9.298, 1.867, 5.977], [9.106, 3.44, 5.539], [5.403, 7.26, 20.294], [2.879, 0.58, 6.151], [8.104, 0.312, 10.694], [1.435, 5.91, 11.91], [4.71, 0.629, 8.125], [7.489, 8.835, 5.556], [3.8, 4.62, 19.133], [4.408, 0.924, 6.535], [1.657, 7.281, 11.066], [3.525, 1.887, 14.252], [7.22, 0.104, 7.612], [6.764, 8.759, 14.607], [5.75, 8.758, 8.429], [9.016, 5.047, 7.65], [2.831, 7.26, 6.595], [2.2, 1.946, 11.035], [1.748, 9.92, 11.25], [1.318, 0.357, 6.531], [1.547, 7.996, 7.322], [1.661, 3.222, 10.226], [6.552, 8.666, 12.984], [1.778, 4.615, 10.984], [7.268, 7.373, 6.236], [4.265, 6.544, 6.918], [8.194, 9.232, 11.045], [5.257, 3.793, 6.93], [1.049, 0.831, 8.068], [7.238, 8.064, 11.68], [5.643, 7.14, 6.276], [7.098, 10.354, 6.0], [8.765, 4.281, 14.202], [3.903, 8.513, 10.412], [0.276, 7.023, 7.604], [1.747, 0.832, 12.152], [10.354, 5.593, 12.186], [0.272, 2.921, 9.479], [8.124, 0.929, 5.339], [8.974, 5.712, 11.301], [5.1, 2.115, 14.032], [0.29, 1.98, 24.231], [0.291, 7.235, 24.229], [5.543, 3.133, 24.652], [5.444, 9.619, 15.078], [5.683, 3.636, 19.125], [9.044, 8.384, 24.654], [9.042, 9.82, 23.125], [7.199, 5.305, 15.363], [9.092, 10.053, 21.048], [2.036, 8.382, 24.655], [7.29, 7.236, 24.234], [7.29, 0.73, 22.644], [3.79, 0.73, 22.642], [2.041, 4.569, 23.132], [5.541, 8.384, 24.661], [9.041, 5.942, 24.602], [5.366, 2.132, 20.455], [8.986, 2.079, 20.912], [1.913, 4.835, 20.941], [0.098, 6.513, 17.08], [3.827, 6.031, 20.576], [7.301, 1.054, 20.559], [3.106, 1.818, 18.616], [7.294, 3.457, 22.838], [3.791, 5.982, 22.647], [0.294, 5.973, 22.649], [2.347, 7.334, 20.289], [0.292, 3.447, 22.84], [3.79, 7.232, 24.233], [5.538, 0.692, 24.599], [2.04, 9.817, 23.124], [5.641, 4.816, 20.996], [0.291, 8.697, 22.831], [2.043, 5.94, 24.604], [5.542, 4.573, 23.128], [9.102, 4.932, 20.904], [1.849, 9.024, 19.251], [0.132, 10.235, 19.006], [5.54, 9.821, 23.13], [9.044, 4.571, 23.131], [7.374, 6.167, 20.447], [5.584, 10.154, 20.989], [9.065, 7.403, 20.824], [1.918, 3.571, 19.181], [7.382, 3.463, 16.432], [2.039, 3.129, 24.66], [7.95, 1.43, 11.829], [3.791, 3.455, 22.843], [8.606, 1.023, 17.018], [0.134, 2.519, 18.822], [3.723, 0.901, 20.528], [5.077, 2.822, 17.288], [9.04, 0.69, 24.598], [3.792, 8.704, 22.844], [0.29, 0.723, 22.646], [0.483, 5.107, 18.646], [8.889, 5.465, 16.756], [7.29, 5.983, 22.65], [0.709, 5.079, 15.511], [0.145, 1.129, 20.569], [9.041, 3.132, 24.657], [5.539, 5.942, 24.602], [4.488, 7.998, 17.37], [7.291, 1.986, 24.227], [0.22, 6.123, 20.517], [7.29, 8.704, 22.843], [2.039, 0.688, 24.596], [3.79, 1.982, 24.228], [9.072, 8.831, 19.377], [1.922, 10.114, 20.982], [1.974, 2.18, 20.727], [8.905, 3.361, 17.794], [3.419, 1.331, 15.844], [7.962, 9.789, 15.077], [7.024, 7.27, 15.188], [4.9, 3.218, 11.124], [3.259, 8.931, 15.822], [7.343, 2.368, 18.909], [5.685, 8.917, 18.804], [0.195, 3.47, 14.168], [10.451, 2.235, 15.768], [6.285, 4.725, 13.593], [9.717, 8.407, 16.912], [7.194, 4.912, 18.887], [0.263, 7.577, 18.975], [2.04, 6.973, 16.562], [0.957, 9.65, 14.891], [10.099, 10.354, 16.082], [2.187, 5.744, 13.295], [5.664, 0.188, 17.43], [2.935, 0.702, 13.285], [6.586, 1.156, 15.9], [3.735, 7.45, 14.594], [3.1, 5.424, 15.343], [6.908, 3.095, 12.659], [2.028, 9.637, 17.301], [3.734, 9.816, 19.268], [5.034, 5.252, 15.834], [7.662, 1.892, 14.374]]}, "structure_after_r2SCAN": {"cell_angstrom": [10.5, 10.5, 30.0], "elements": "O O O O O O Si O O O O Si O Si O O O O O O Si Si O O O Si O O Si Si O O Si O O O Si Si O O O Si O Si O Si O O O O O Si Si Si O O Si Si O Si O Si O Si O O O Si O O O Si O Hf Hf O O Hf O Hf Hf O O Hf O O Hf O O O O O Hf Hf Hf O O O O O O Hf O Hf O O O Hf O Hf O Hf Hf Hf O O Hf O O O O O O Hf O O O O O O O O Hf O O O Hf Hf O O Hf Hf O O Pa O O O O Pa O Pa Pa O O O O O O O Pa O O O Pa O Pa Pa O O O O", "tags": "0111001010010010101010111001010000101100101101000110011100100100110111011222112211222222211111112221222212221112211111212111122211211221212221111111111111111111111111111111", "positions_angstrom": [[5.513, 0.102, 5.652], [9.441, 0.607, 9.781], [7.847, 4.46, 11.174], [6.273, 7.428, 10.556], [1.048, 9.253, 6.415], [4.401, 6.578, 8.54], [4.337, 3.356, 9.697], [0.268, 1.223, 5.611], [6.901, 10.063, 18.794], [9.171, 1.807, 7.597], [7.974, 6.078, 5.482], [2.993, 2.277, 16.913], [6.774, 4.021, 6.461], [9.333, 6.546, 8.224], [2.334, 3.165, 14.027], [2.059, 8.61, 8.729], [0.436, 1.456, 12.505], [5.366, 3.629, 8.542], [9.284, 6.425, 9.819], [2.837, 3.448, 9.102], [5.07, 7.738, 9.52], [8.251, 4.642, 6.261], [6.874, 7.486, 18.614], [8.226, 6.911, 12.163], [1.957, 3.518, 16.79], [6.03, 10.327, 8.666], [4.247, 4.987, 6.498], [6.575, 0.38, 10.046], [10.263, 1.562, 8.749], [2.27, 8.444, 10.35], [8.074, 7.434, 7.67], [4.642, 2.486, 6.243], [9.298, 1.867, 5.977], [9.106, 3.44, 5.539], [4.742, 7.215, 20.013], [2.879, 0.58, 6.151], [8.111, 0.365, 10.702], [1.309, 5.727, 11.806], [4.71, 0.629, 8.125], [7.489, 8.835, 5.556], [3.158, 4.598, 18.86], [4.408, 0.924, 6.535], [1.639, 7.026, 10.886], [3.288, 1.857, 14.113], [7.22, 0.104, 7.612], [6.343, 8.804, 14.574], [5.75, 8.758, 8.429], [9.016, 5.047, 7.65], [2.831, 7.26, 6.595], [2.269, 1.658, 10.77], [1.68, 9.674, 11.239], [1.318, 0.357, 6.531], [1.547, 7.996, 7.322], [1.694, 3.047, 10.208], [6.409, 8.639, 12.952], [1.786, 4.312, 11.165], [7.268, 7.373, 6.236], [4.265, 6.544, 6.918], [8.202, 9.315, 11.176], [5.257, 3.793, 6.93], [1.049, 0.831, 8.068], [7.25, 8.1, 11.706], [5.643, 7.14, 6.276], [7.098, 10.354, 6.0], [8.722, 3.697, 13.708], [3.896, 8.374, 10.446], [0.276, 7.023, 7.604], [1.713, 0.656, 11.948], [10.232, 5.358, 11.976], [0.264, 2.908, 9.49], [8.124, 0.929, 5.339], [8.821, 5.724, 11.236], [4.834, 2.188, 14.08], [-0.376, 1.963, 23.942], [-0.375, 7.218, 23.94], [4.877, 3.116, 24.363], [5.004, 9.721, 14.826], [4.971, 3.543, 18.912], [8.378, 8.368, 24.364], [8.375, 9.803, 22.836], [6.455, 5.387, 15.604], [8.404, 10.086, 20.771], [1.369, 8.365, 24.366], [6.624, 7.219, 23.945], [6.624, 0.714, 22.355], [3.124, 0.714, 22.353], [1.374, 4.552, 22.843], [4.875, 8.367, 24.372], [8.375, 5.925, 24.313], [4.701, 2.08, 20.284], [8.327, 2.096, 20.188], [1.275, 4.779, 20.679], [-0.469, 6.356, 16.792], [3.165, 6.003, 20.304], [6.616, 0.961, 20.229], [2.597, 1.762, 18.398], [6.628, 3.44, 22.548], [3.124, 5.965, 22.358], [-0.372, 5.956, 22.36], [1.645, 7.251, 19.987], [-0.374, 3.431, 22.551], [3.124, 7.216, 23.944], [4.872, 0.676, 24.31], [1.373, 9.801, 22.835], [4.969, 4.785, 20.722], [-0.376, 8.68, 22.542], [1.377, 5.923, 24.314], [4.876, 4.556, 22.839], [8.436, 4.868, 20.604], [1.182, 8.929, 18.916], [-0.555, 10.096, 18.714], [4.874, 9.804, 22.84], [8.378, 4.554, 22.842], [6.703, 6.111, 20.182], [4.963, 10.088, 20.661], [8.401, 7.352, 20.646], [1.321, 3.504, 18.929], [6.92, 3.375, 16.252], [1.372, 3.113, 24.371], [7.971, 1.585, 11.724], [3.125, 3.439, 22.554], [8.266, 1.24, 16.888], [-0.283, 2.331, 18.503], [3.062, 0.825, 20.251], [4.507, 2.781, 17.009], [8.373, 0.673, 24.308], [3.125, 8.687, 22.555], [-0.376, 0.706, 22.356], [-0.135, 4.972, 18.416], [8.304, 5.419, 16.584], [6.623, 5.966, 22.36], [0.293, 4.991, 15.327], [-0.449, 1.051, 20.219], [8.375, 3.115, 24.368], [4.873, 5.925, 24.313], [3.813, 8.052, 17.09], [6.625, 1.97, 23.938], [-0.42, 6.056, 20.237], [6.624, 8.687, 22.554], [1.373, 0.671, 24.307], [3.123, 1.966, 23.939], [8.403, 8.739, 19.201], [1.198, 10.046, 20.659], [1.362, 2.111, 20.487], [8.276, 3.17, 17.89], [2.944, 1.222, 15.636], [7.51, 9.796, 15.182], [6.435, 7.357, 15.275], [4.862, 3.186, 11.131], [2.765, 9.132, 15.532], [6.465, 2.166, 18.526], [5.03, 8.884, 18.544], [0.104, 3.258, 13.89], [10.366, 1.685, 15.259], [6.251, 4.778, 13.727], [9.36, 8.28, 16.438], [6.544, 4.75, 18.662], [-0.47, 7.475, 18.699], [1.503, 6.96, 16.516], [0.819, 9.469, 14.642], [9.764, 10.223, 15.886], [1.899, 5.697, 13.263], [4.945, 0.063, 17.237], [2.852, 0.622, 13.134], [6.144, 1.205, 15.847], [3.206, 7.447, 14.518], [2.568, 5.555, 15.344], [6.832, 3.125, 12.666], [1.362, 9.748, 17.056], [3.054, 9.684, 19.088], [4.51, 5.312, 16.016], [7.226, 1.672, 14.222]]}, "run_times": ["melt and quench of 2 cells with the learned potential PET-MAD, 64 runs (172 atoms): 2,159 to 5,336 s each on 4 vCPUs (AMD EPYC, Intel Xeon).", "r²SCAN relaxation, 128 runs (172 atoms): 265 to 5,356 s each on 16 vCPUs (AMD EPYC, Intel Xeon).", "HSE06 single point, 4 runs (172 atoms): 489 to 1,378 s each on 16 vCPUs (AMD EPYC, Intel Xeon)."]}